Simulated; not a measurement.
{"step": "Rh(acac)3* → Rh(CH3C(O)CHC(CH2)O)(acac)2* + H*", "abbreviations": {"acac": "acetylacetonate, C5H7O2"}, "face": "Rh(100)", "about": "Part of a network of reactions for the thermal atomic layer deposition of Rh on itself. The slab was cut from the crystal at rev-vdW-DF2's lattice (a = 3.811 Å), and is 7.6 Å thick, with its lowest 60% of atoms held. In rev-vdW-DF2 its surface energy is 14% above that of the lowest face that was tried, (111). In rev-vdW-DF2's tests of this slab with Cl, CO and an adatom, a finer k-mesh than the energies' moved an energy of adsorption by up to 0.01 eV (0.6%), a wider cell (where the site was the same) by 0.007 eV (0.4%), and more held layers by 0.02 eV (1.1%), where the percentages are of those energies' mean size.", "method": "Plane-wave PAW DFT in our DFT code. rev-vdW-DF2 made the structures and vibrations, from starts that learned potentials proposed, and r²SCAN+rVV10, optB88-vdW and RPBE are single points on those structures. optB88-vdW is close kin to rev-vdW-DF2, so their agreement shows little, and RPBE has no dispersion, so it binds large fragments too weakly. A star marks what is adsorbed. Each fragment is alone in its cell on a clean face, where a film that grows is crowded and rough. Energies are electronic, with no zero-point energy unless they say so. The slab is Rh125, with its lowest 75 atoms held, in a cell of 1.82 nm² by 27.5 Å, with a dipole correction. Its k-mesh is 2×2 shifted for structures and 3×3 shifted for energies, which are extrapolated from a Gaussian smearing of 0.2 eV. Each energy had a search for lower electronic states. rev-vdW-DF2's also tested for a magnet, and the other methods have spin only where it found one. Wavenumbers are with the slab held still, so by the reduced mass the stretch of a bond to one of its atoms is too low, by up to about half where that atom is much the lighter. Reactants and products are each at their lowest found, and apart, from runs that aren't among those timed here. For a metal complex that any cycle doses, a whole silane, H2, O2, O3 and N2O, that is only among the forms in which it lands from the gas. Free molecules and solids were relaxed in rev-vdW-DF2 too, in cells and meshes of their own, and each method has one cutoff for them and the slab. Atoms count as bonded within 1.22 times the sum of their covalent radii plus 0.1 Å, and hollows of different stacking aren't told apart.", "search": "The learned potential PET-MAD began 18 scans and 40 guesses with the bonds half made, and refined the lowest, which it also tried at 24 other places. Another learned potential climbed from 32 copies of the lowest tops. DFT tried 4 of the lowest paths, and a lower one may exist. Moves between sites and conformers are taken to be faster than the step. One calculator jumped between all these structures, which is the likely cause of any warning on its trajectory's energy.", "known_errors": ["Against 15 barriers of small molecules on Ru, Rh, Ir and NiAl, derived from measurements (three are those of functionals that match molecular beams, one of them RPBE), the mean absolute error was 0.41 eV (46% of the mean size) in rev-vdW-DF2, 0.50 (55%) in r²SCAN+rVV10, 0.35 (39%) in optB88-vdW and 0.16 (18%) in RPBE. On average rev-vdW-DF2 put the 7 from the gas 0.56 eV (77%) too low, the 5 splittings on the surface 0.29 eV (31%) too low and the 3 recombinations 0.28 eV (22%) too high. In rev-vdW-DF2, 29 differences between them of over 0.2 eV (0.87 on average) were 58% off, and 86% had the right sign. So rev-vdW-DF2 missed our pass mark (0.2 eV and 25%, with differences under 50% off and 85% right in sign). RPBE met it. Trends between faces are barely tested. No measured case had a halogen, a precursor or a large ligand, or was on Mo or a silicide.", "In all 26 whole reactions that were checked against tabulated enthalpies (of metal halides, carbonyls and RuO₄), all four methods put the way from the gaseous precursor to the film too far uphill, by a mean 1.6 to 1.9 eV a molecule (47% to 57% of the mean size). Their spread doesn't show this error, and how it's shared among the steps is unknown.", "A random 162 steps were searched again on PET-MAD alone, about three times as hard and from another seed. In rev-vdW-DF2 its top was over 0.1 eV lower (about 14% of a typical barrier) in 24, and that much higher in 11. Only 10 of the lower ones were converged saddles that lead to the products, and those were at most 0.5 eV lower.", "As a test of the program alone, VASP made r²SCAN+rVV10 single points on the same structures for 1099 steps of smaller fragments without spin. Its barriers differed from our DFT code's by a mean 0.004 eV (0.6% of their mean size), and by at most 0.03."], "outcome": "The top is a saddle that was converged on DFT's forces, with a negative curvature along its mode. DFT relaxations from its two sides gave the structures before and after it. Those could stop at 0.05 eV/Å, so either may be a shelf and no true minimum.", "top_above_the_reactants_eV": {"rev-vdW-DF2": 0.38, "r²SCAN+rVV10": 0.37, "optB88-vdW": 0.46, "RPBE": 0.47, "range": "0.10 eV, 24% of their mean size (0.09 eV without RPBE)"}, "top_above_the_free_molecule_eV": {"rev-vdW-DF2": -2.48, "r²SCAN+rVV10": -3.33, "optB88-vdW": -2.46, "RPBE": 1.3, "range": "4.63 eV, 194% of their mean size (0.87 eV without RPBE)", "signs": "differ, but only by RPBE's"}, "reaction_energy_eV": {"rev-vdW-DF2": -1.94, "r²SCAN+rVV10": -2.32, "optB88-vdW": -1.81, "RPBE": -0.57, "range": "1.75 eV, 105% of their mean size (0.51 eV without RPBE)", "signs": "agree"}, "rates": {"about": "By transition-state theory, at kT/h over the highest in free energy of the top and the two sides, with no tunnelling, diffusion or count of equivalent paths. Where two fragments meet, a constant is per site, and is to be multiplied by both coverages. The adsorbate's atoms vibrate harmonically on a rigid slab, with imaginary modes and those under 50 cm⁻¹ raised to that, which understates the entropy of what is loosely bound.", "°C": [200, 300, 400], "forward": {"rev-vdW-DF2_zero_point_change_to_the_top_eV": -0.14, "rev-vdW-DF2_prefactor_over_the_top_at_300_°C_per_s": "4.1e+12", "log10_rate_constant_per_s": {"rev-vdW-DF2": [10.1, 10.5, 10.9], "r²SCAN+rVV10": [10.1, 10.6, 10.9], "optB88-vdW": [9.2, 9.8, 10.3], "RPBE": [9.0, 9.7, 10.2], "range": [1.1, 0.9, 0.7], "range_without_RPBE": [0.9, 0.8, 0.6]}}, "backward": {"rev-vdW-DF2_zero_point_change_to_the_top_eV": 0.04, "rev-vdW-DF2_prefactor_over_the_top_at_300_°C_per_s": "1.4e+14", "log10_rate_constant_per_s": {"rev-vdW-DF2": [-11.0, -6.6, -3.5], "r²SCAN+rVV10": [-15.1, -10.0, -6.4], "optB88-vdW": [-10.5, -6.2, -3.2], "RPBE": [2.6, 4.6, 6.0], "range": [17.7, 14.6, 12.4], "range_without_RPBE": [4.6, 3.8, 3.2]}}, "from_the_gas": {"about": "Of an ideal gas that is trapped at every collision, and then either leaves or takes this step, on 15 sites a nm².", "collisions_per_site_and_s_at_10_Pa": [4000.0, 3700.0, 3400.0], "log10_chance_per_collision": {"rev-vdW-DF2": [0.0, 0.0, 0.0], "r²SCAN+rVV10": [0.0, 0.0, 0.0], "optB88-vdW": [0.0, 0.0, 0.0], "RPBE": [-21.0, -19.0, -17.4], "range": [21.0, 19.0, 17.4], "range_without_RPBE": [0.0, 0.0, 0.0]}}}, "in_rev-vdW-DF2": {"apart": {"Rh(acac)3*": "C to 1 Rh (×5); O to 1 Rh (×2)", "Rh(CH3C(O)CHC(CH2)O)(acac)2*": "Rh to 1 Rh; C to 1 Rh (×6); O to 1 Rh (×4); C to 2 Rh (×2)", "H*": "H to 2 Rh"}, "along_the_path": {"before": {"eV_against_the_top_on_the_structures_mesh": -0.37, "parting_C11–H12_Å": 1.12, "bonded": "C to 1 Rh (×5); O to 1 Rh (×2)"}, "top": {"eV_against_the_top_on_the_structures_mesh": 0.0, "parting_C11–H12_Å": 1.5, "bonded": "C to 1 Rh (×6); H to 2 Rh; O to 1 Rh (×2)"}, "after": {"eV_against_the_top_on_the_structures_mesh": -0.76, "parting_C11–H12_Å": 3.52, "bonded": "C to 1 Rh (×5); H to 2 Rh; O to 1 Rh (×2)"}}, "at_the_top": {"bonds_to_the_slab_Å": {"C6–Rh(s)": [2.48], "C8–Rh(s)": [2.17], "C10–Rh(s)": [2.13], "C11–Rh(s)": [2.29], "H12–Rh(s)": [1.7, 2.0], "O15–Rh(s)": [2.13], "C36–Rh(s)": [2.21], "C38–Rh(s)": [2.09], "O43–Rh(s)": [2.12]}, "own_bonds_Å": {"C2–C6": 1.51, "Rh1–O7": 2.0, "C6–O7": 1.3, "C6–C8": 1.46, "C8–C10": 1.45, "C10–C11": 1.48, "Rh1–O15": 2.02, "C10–O15": 1.37, "C16–C20": 1.51, "Rh1–O21": 2.0, "C20–O21": 1.28, "C20–C22": 1.41, "C22–C24": 1.4, "C24–C25": 1.51, "Rh1–O29": 2.01, "C24–O29": 1.28, "C30–C34": 1.5, "Rh1–O35": 2.02, "C34–O35": 1.27, "C34–C36": 1.45, "C36–C38": 1.5, "C38–C39": 1.52, "Rh1–O43": 2.02, "C38–O43": 1.39}, "bader_charge_e": -0.54, "bader_charges_e": {"Rh1": 1.41, "C2": 0.01, "C6": 0.66, "O7": -1.02, "C8": -0.09, "C10": 0.51, "C11": -0.1, "O15": -1.0, "C16": 0.02, "C20": 0.75, "O21": -1.04, "C22": -0.05, "C24": 0.74, "C25": 0.02, "O29": -1.05, "C30": 0.01, "C34": 0.78, "O35": -1.05, "C36": -0.13, "C38": 0.45, "C39": 0.02, "O43": -0.98}, "work_function_eV": {"clean": 5.37, "with_it": 4.0}, "d_band_centre_of_the_bonded_atoms_when_clean_eV": -1.69, "largest_move_of_a_slab_atom_Å": 0.11, "wavenumbers_cm-1": "851i 20 41 43 55 61 71 76 82 85 100 104 130 143 165 173 178 186 199 206 224 225 230 245 247 250 257 262 270 296 317 330 345 355 374 380 415 431 439 445 455 484 501 510 540 543 568 595 627 632 640 651 681 684 699 755 769 781 793 828 846 883 890 926 940 951 960 969 985 1001 1001 1002 1009 1012 1015 1018 1065 1071 1111 1153 1180 1183 1192 1249 1256 1325 1331 1334 1338 1345 1347 1348 1368 1383 1394 1398 1400 1402 1407 1409 1415 1419 1421 1429 1454 1477 1510 1540 1603 2830 2898 2910 2913 2930 2953 2956 2959 2961 2981 2989 2999 3011 3019 3020 3022 3031 3056 3060 3112", "structure_Å": "Rh1 0.00 0.00 3.36; C2 1.45 3.91 2.87; H3 1.23 4.11 3.94; H4 2.53 3.74 2.76; H5 1.16 4.81 2.29; C6 0.67 2.68 2.45; O7 1.16 1.58 2.94; C8 -0.75 2.88 2.14; H9 -1.11 3.89 2.36; C10 -1.77 1.86 2.02; C11 -3.20 2.16 2.22; H12 -3.98 1.29 1.29; H13 -3.65 1.51 2.99; H14 -3.41 3.22 2.45; O15 -1.46 0.53 2.06; C16 2.74 -0.41 6.59; H17 2.91 -1.49 6.49; H18 3.61 0.09 6.13; H19 2.69 -0.13 7.64; C20 1.50 -0.01 5.83; O21 1.41 -0.55 4.67; C22 0.60 0.89 6.41; H23 0.84 1.25 7.41; C24 -0.59 1.38 5.84; C25 -1.46 2.33 6.63; H26 -1.07 2.51 7.64; H27 -1.53 3.29 6.09; H28 -2.48 1.92 6.69; O29 -1.04 1.11 4.67; C30 -2.53 -3.45 3.36; H31 -2.63 -3.58 4.45; H32 -3.44 -2.94 3.01; H33 -2.47 -4.43 2.86; C34 -1.34 -2.59 3.07; O35 -1.25 -1.54 3.78; C36 -0.35 -3.03 2.10; H37 -0.29 -4.13 2.13; C38 1.01 -2.43 2.00; C39 2.10 -3.07 2.85; H40 3.09 -2.66 2.59; H41 2.12 -4.16 2.71; H42 1.90 -2.84 3.91; O43 1.09 -1.04 2.01; Rh(s) 1.38 2.54 0.08; Rh(s) -1.30 2.56 0.07; Rh(s) -4.02 2.51 0.11; Rh(s) -4.03 -0.22 -0.01; Rh(s) -1.33 -0.20 0.05; Rh(s) -1.28 -2.90 0.10; Rh(s) 1.39 -2.89 0.00; Rh(s) 1.40 -0.22 0.09"}}, "notes": ["Rh(acac)3* is taken as it lands from the gas, with no full bond from its Rh to the slab. A form with one may be much lower, and may be the one in which it lands on another face.", "Whatever has over nine atoms other than H is in a wider cell than the rest. Each energy is taken against its own cell's clean slab.", "In RPBE the reactant lies above the free molecule at this structure, so that method's rates here mean little."], "run_times": ["a search for a fragment's poses with the learned potential PET-MAD (168 atoms): 4,399 s on 16 vCPUs (Intel Xeon).", "a search for a step's saddles with the learned potential PET-MAD (168 atoms): 2,109 s on 16 vCPUs (Intel Xeon).", "rev-vdW-DF2 search for a saddle and its ends in our DFT code, with the learned potential PET-MAD choosing the steps, 2 runs (168 atoms): 1,169 to 3,328 s each on 16 vCPUs (AMD EPYC).", "rev-vdW-DF2 relaxation of a slab in our DFT code (125 atoms): 209 s on 16 vCPUs (Intel Xeon).", "a run of our DFT code that needed more memory, 2 runs (125 to 168 atoms): 292 to 1,071 s each on 16 vCPUs (Intel Xeon).", "rev-vdW-DF2 single point on a slab in our DFT code, with a search for lower electronic states, 2 runs (125 to 168 atoms): 678 to 957 s each on 32 vCPUs (AMD EPYC, Intel Xeon).", "r²SCAN+rVV10 single point on a slab in our DFT code, with a search for lower electronic states, 2 runs (125 to 168 atoms): 480 to 551 s each on 16 vCPUs (AMD EPYC, Intel Xeon).", "optB88-vdW single point on a slab in our DFT code, with a search for lower electronic states, 2 runs (125 to 168 atoms): 215 to 224 s each on 16 vCPUs (AMD EPYC).", "RPBE single point on a slab in our DFT code, with a search for lower electronic states, 2 runs (125 to 168 atoms): 101 to 294 s each on 16 vCPUs (AMD EPYC, Intel Xeon).", "rev-vdW-DF2 single point on a slab in our DFT code, with a search for lower electronic states (125 atoms): 273 s on 16 vCPUs (Intel Xeon).", "searches for saddles and their ends with a learned potential, and not DFT (168 atoms): 32 s on one shared H100.", "rev-vdW-DF2 force constants of an adsorbate by finite differences in our DFT code, 8 runs (168 atoms): 1,415 to 4,342 s each on 16 vCPUs (AMD EPYC, Intel Xeon)."]}